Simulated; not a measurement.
{"formula": "Zn(BH4)2", "space_group": "I4_122", "property": "Bader charges", "method": {"name": "r²SCAN, with Bader's analysis of the density", "program": "our DFT code", "known_error": "In our tests on over 100 crystals, our DFT code's and VASP's mean charges of an element differed by 0.01 e in the median, and by about 0.3 e at most, in perchlorates, where our DFT code's match a calculation with all the electrons."}, "notes": ["A Bader charge is not an oxidation state: in a salt it's usually smaller, and in an alloy it also counts how the atoms share the space.", "Our own script averages the atoms' charges, and gives any maximum of the density on a bond between two like atoms of a non-metal or metalloid to those atoms.", "The remaining notes are on the crystal's structure and ground state.", "The gap in r²SCAN is typically 20 to 30% too narrow, by our tests."], "caution": "The crystal's structure or ground state is in some doubt; see the notes after the results.", "values": {"mean_charges_e": {"Zn": 1.15, "B": 1.77, "H": -0.59}, "mean_basin_volumes_Å3": {"Zn": 10.8, "B": 3.6, "H": 9.6}}, "structure": {"cell": {"a": 6.863, "c": 12.187}, "sites": [["Zn", "4a", 0, 0, 0], ["B", "8f", 0.9356, 0.25, 0.125], ["H", "16g", 0.0474, 0.2479, 0.2044], ["H", "16g", 0.1085, 0.6673, 0.3874]], "relaxed_in": "r²SCAN", "starting_structure": "a calculated one from the Materials Project"}, "ground_state": {"method": "r²SCAN", "program": "our DFT code", "energy_above_hull_meV_per_atom": 6, "magnetic_order": "none"}, "notes_on_the_results": {"notes": ["The basins leave out 34% of the cell, where the density is under 0.001 electrons per bohr³.", "The remaining notes are on the crystal's structure and ground state.", "Learned potentials relaxed some other structures of this formula and put them higher, and DFT didn't calculate them, so one may still be lower."]}, "run_times": {"this_property": ["Our DFT code, r²SCAN single point with Bader charges (22 atoms, 147 k-points): 23 s on 4 vCPUs (Intel Xeon)."]}}